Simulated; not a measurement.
{"material": "amorphous Ge₂₈Sb₁₉Te₂₈Se₂₅", "nominal_atomic_percent": {"Ge": 28.0, "Sb": 19.0, "Se": 25.0, "Te": 28.0}, "how_its_cells_were_made": "A learned potential (a NEP) cooled 6 melts of about 100 atoms (starting temperature 1200 K) at 0.7 K/ps, under 0.3 GPa, and another, PET-MAD, annealed them. VASP, in r²SCAN+rVV10 without spin, then relaxed each glass's atoms and volume at 0 K. The melts were cooled under a load, which was chosen to bring six trial glasses near their measured densities. So fast a quench leaves more disorder than a real glass has, and the composition may really crystallise or unmix.", "cell": "Number 3 of 6. One cell's values scatter about the glass's.", "atoms_in_the_cell": {"Ge": 27, "Sb": 18, "Se": 24, "Te": 27}, "structure": {"method": "A learned potential's quench, last relaxed in r²SCAN+rVV10 by our DFT code.", "cubic_cell_side_angstrom": 14.291, "positions_angstrom": {"Ge": [[8.27, 7.45, 12.02], [8.97, 4.93, 0.8], [9.19, 1.17, 1.29], [8.82, 8.54, 1.37], [9.01, 9.81, 11.36], [4.16, 1.18, 11.18], [12.21, 7.51, 13.45], [5.16, 4.0, 9.1], [11.11, 4.33, 11.37], [3.96, 9.42, 13.32], [1.01, 4.34, 0.64], [10.36, 6.7, 4.5], [1.51, 7.14, 0.58], [0.59, 1.04, 5.35], [9.97, 4.66, 3.04], [5.84, 12.2, 11.21], [0.75, 12.15, 1.7], [0.55, 9.73, 0.84], [6.81, 11.98, 2.56], [2.63, 6.92, 9.76], [0.76, 13.17, 8.39], [7.85, 13.52, 12.14], [11.83, 12.07, 8.66], [3.62, 8.62, 2.51], [9.67, 6.98, 13.97], [1.63, 9.85, 12.4], [2.67, 1.75, 9.25]], "Sb": [[6.08, 0.41, 7.35], [7.36, 9.85, 4.31], [12.95, 2.62, 8.24], [10.69, 12.01, 1.68], [5.38, 1.65, 3.46], [0.52, 6.39, 4.14], [3.77, 3.34, 5.28], [8.74, 11.3, 7.6], [0.84, 4.02, 11.24], [10.53, 1.85, 4.9], [4.56, 7.04, 5.99], [6.02, 6.03, 12.1], [0.21, 9.5, 8.55], [6.63, 3.0, 13.34], [13.15, 0.81, 1.14], [3.24, 0.6, 1.7], [10.28, 7.58, 8.4], [9.0, 2.66, 8.47]], "Se": [[10.7, 2.01, 10.33], [8.74, 0.49, 7.0], [11.92, 3.3, 3.13], [2.72, 4.0, 8.59], [6.62, 4.49, 1.23], [4.48, 7.11, 13.88], [0.6, 1.48, 10.43], [8.45, 3.19, 4.17], [4.14, 5.61, 3.86], [4.09, 10.62, 1.1], [10.79, 13.99, 14.2], [2.52, 12.9, 3.21], [10.86, 3.7, 6.89], [5.58, 13.76, 4.93], [9.73, 12.54, 9.67], [12.55, 9.83, 0.05], [5.94, 3.59, 6.75], [0.57, 13.66, 14.1], [11.41, 10.32, 7.13], [5.75, 9.86, 11.77], [7.0, 7.81, 2.72], [0.1, 3.28, 6.1], [9.57, 3.08, 13.69], [8.17, 9.12, 9.01]], "Te": [[0.67, 7.31, 12.35], [13.37, 6.12, 1.63], [8.46, 6.71, 6.24], [1.9, 7.04, 7.03], [1.24, 2.44, 2.71], [2.72, 9.65, 9.88], [1.07, 11.26, 6.57], [5.32, 6.74, 9.38], [8.13, 10.89, 0.4], [6.75, 0.26, 0.18], [3.64, 2.9, 13.1], [4.54, 9.73, 4.9], [13.14, 5.3, 9.56], [8.95, 5.63, 10.13], [5.91, 11.95, 8.49], [13.08, 13.03, 3.28], [3.4, 13.06, 11.71], [13.36, 3.25, 13.37], [0.97, 9.16, 3.57], [11.47, 8.7, 11.04], [12.74, 14.07, 7.03], [12.6, 6.84, 5.87], [2.8, 0.34, 7.06], [10.65, 9.0, 3.23], [6.75, 1.19, 10.61], [9.07, 13.27, 3.61], [13.64, 11.61, 10.44]]}}, "density": {"method": "The volume that VASP's r²SCAN+rVV10 gave after the learned potential's quench.", "known_error": "It was about 4% under the measured density in 32 chalcogenide glasses and films.", "g_per_cm3": 5.4}, "thermal_conductivity": {"method": "Calculated by the harmonic theory of Allen and Feldman, in r²SCAN+rVV10 without spin, by our plane-wave PAW DFT code. That relaxed the cell's atoms again at its volume, to 0.003 eV/Å, and found its force constants by perturbation theory, at 300 eV and Γ. They were interpolated to 4×4×4 wavevectors, with the long-ranged forces of the Born charges. A mode's diffusivity sums its couplings to the others by the heat flux, and we gave that sum's delta function a Gaussian's standard deviation of 0.35 meV, which is four spacings of the lower half of the modes. The modes have Bose–Einstein statistics, and the structure is frozen at every temperature. Anharmonicity, the long free paths of sound waves, any electrons' heat and a film's interfaces are left out.", "known_error": "It usually reads low, and it failed its check on changes. For about 35 chalcogenide glasses and films at room temperature, it gave a median of about 0.75 of the measured value, and 0.6 to 1.15 for eight in ten. Most bulk selenides read about 0.7, as did Ge₂Sb₂Te₅, the best-measured film, while one laboratory's films and two Te-rich glasses mostly read high. It followed the changes among bulk Ge–Ga–Se glasses, but among like tellurides it did worse than assuming none. Other temperatures are unchecked, and many such glasses soften or crystallise below 600 K.", "at_300_k_w_per_m_k": 0.177, "along_x_y_and_z_at_300_k_w_per_m_k": [0.183, 0.176, 0.171], "by_temperature_w_per_m_k": {"100 K": 0.162, "150 K": 0.171, "200 K": 0.174, "250 K": 0.176, "300 K": 0.177, "400 K": 0.177, "500 K": 0.178, "600 K": 0.178}}, "dielectric_response": {"method": "Perturbation theory in r²SCAN+rVV10 by our DFT code, on one shifted k-point, with the ions' part from the harmonic modes at Γ. One soft mode can dominate that part in a cell.", "known_error": "These weren't checked against measurements, and defect levels in a quenched cell's gap can inflate them. In 99 chalcogenide cells the electronic constant was a median 6% above that of a method in VASP, and the static one 9%. In this cell, the program warned that the k-points may be too few for this response.", "electronic_dielectric_constant": 16.5, "static_dielectric_constant": 33.8, "mean_born_charges_e": {"Ge": 1.99, "Sb": 3.36, "Se": -2.31, "Te": -2.17}}, "run_times": ["r²SCAN+rVV10 relaxation, perturbation theory with a field and Allen–Feldman sums in our DFT code (96 atoms): 1,121 s on 16 vCPUs (AMD EPYC)."]}